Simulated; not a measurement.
{"series": "A free film of polar orthorhombic (Pca2₁) Hf0.5Zr0.5O2 with (111) faces, 5 layers of cations thick, at its crystal's own lattice, with n × (O replaced by NH) on each face of the cell", "what_changes": "the number n", "about": "These values are gathered from the members' own records, and the series may have further members that aren't given here. A pair of members is compared in the methods that have both. The methods disagree on it if two put it in opposite orders, each by more than any stated margin, and it's otherwise too close to tell if one is within that margin. Signs are counted likewise. A percentage is null where the mean size is within the margin. Agreement between methods doesn't show that they're right.", "quantities": [{"quantity": "the film's energy over the compound's usual crystal, against free NH3 and H2O at 0 K, in meV per cation", "methods_and_checks": ["Single points, in VASP unless another code is named, on r²SCAN+rVV10 structures that the learned potential PET-MAD searched, at 0 K with static nuclei. One-shot HSE06 is HSE06's energy and levels on r²SCAN+rVV10's orbitals, without self-consistency. It hasn't been checked against measurements. A search with twice the effort, from another seed, found a lower form, by over 0.02 J/m², in 3 of 34 films with an ending or moved ions that keep their phase. The largest gain was 0.09 J/m², or 8% of their mean surface energy. The records give the forms so found, but a film with no such start may have missed as much."], "members": [{"member": "n = 2", "note": "Its faces have over 11 μC/cm² of uncancelled charge.", "r²SCAN+rVV10": 702.5, "r²SCAN": 654.4, "PBEsol": 613.4, "LDA": 671.1, "one-shot HSE06": 615.3}, {"member": "n = 4", "note": "Its faces have over 11 μC/cm² of uncancelled charge.", "r²SCAN+rVV10": 937.2, "r²SCAN": 896.6, "PBEsol": 824.1, "LDA": 879.5, "one-shot HSE06": 839.5}], "agreement": {"margin": 3.0, "all methods": {"on_each_member's_sign": {"agree": 2, "disagree": 0}, "on_each_pair's_order": {"agree": 1, "disagree": 0}}, "r²SCAN against r²SCAN+rVV10": {"on_each_member's_sign": {"agree": 2, "disagree": 0}, "on_each_pair's_order": {"agree": 1, "disagree": 0}, "mean_difference": -44.4, "mean_absolute_difference_as_percent_of_the_mean_size": 5.4, "mean_absolute_difference_in_changes_between_members_as_percent_of_their_mean_size": 3.2}, "PBEsol against r²SCAN+rVV10": {"on_each_member's_sign": {"agree": 2, "disagree": 0}, "on_each_pair's_order": {"agree": 1, "disagree": 0}, "mean_difference": -101.0, "mean_absolute_difference_as_percent_of_the_mean_size": 12.3, "mean_absolute_difference_in_changes_between_members_as_percent_of_their_mean_size": 10.2}, "LDA against r²SCAN+rVV10": {"on_each_member's_sign": {"agree": 2, "disagree": 0}, "on_each_pair's_order": {"agree": 1, "disagree": 0}, "mean_difference": -44.6, "mean_absolute_difference_as_percent_of_the_mean_size": 5.4, "mean_absolute_difference_in_changes_between_members_as_percent_of_their_mean_size": 11.2}, "one-shot HSE06 against r²SCAN+rVV10": {"on_each_member's_sign": {"agree": 2, "disagree": 0}, "on_each_pair's_order": {"agree": 1, "disagree": 0}, "mean_difference": -92.5, "mean_absolute_difference_as_percent_of_the_mean_size": 11.3, "mean_absolute_difference_in_changes_between_members_as_percent_of_their_mean_size": 4.5}}}, {"quantity": "the film's gap, in eV", "methods_and_checks": ["Single points, in VASP unless another code is named, on r²SCAN+rVV10 structures that the learned potential PET-MAD searched, at 0 K with static nuclei. One-shot HSE06 is HSE06's energy and levels on r²SCAN+rVV10's orbitals, without self-consistency. The crystals' ionisation energies in HSE06, one-shot or self-consistent, against 9 from photoemission on oxides and GaN: 7% off on average (our mark is 10%), and 3 are too large in size; the changes between them are 71% off (mark 50%), and 24 of 27 go the right way. This missed our marks. A search with twice the effort, from another seed, found a lower form, by over 0.02 J/m², in 3 of 34 films with an ending or moved ions that keep their phase. The largest gain was 0.09 J/m², or 8% of their mean surface energy. The records give the forms so found, but a film with no such start may have missed as much. With hydrogen on the faces, the levels depend on which of several nearly tied arrangements is lowest. In 33 of our first 94 watered films with several forms, those within 0.1 eV of each other differed by over 0.5 eV in the vacuum's step, and by up to 1.9 eV, or 30% of an ionisation energy. One-shot gaps are wider than self-consistent ones by 10% in TiO2, 32% in CeO2, and within 5% of them in our other compounds that had both."], "members": [{"member": "n = 2", "note": "Its faces have over 11 μC/cm² of uncancelled charge.", "r²SCAN+rVV10": 3.26, "one-shot HSE06": 4.41}, {"member": "n = 4", "note": "Its faces have over 11 μC/cm² of uncancelled charge.", "r²SCAN+rVV10": 2.94, "one-shot HSE06": 3.68}], "agreement": {"margin": 0.05, "one-shot HSE06 against r²SCAN+rVV10": {"on_each_member's_sign": {"agree": 2, "disagree": 0}, "on_each_pair's_order": {"agree": 1, "disagree": 0}, "mean_difference": 0.945, "mean_absolute_difference_as_percent_of_the_mean_size": 30.5, "mean_absolute_difference_in_changes_between_members_as_percent_of_their_mean_size": 128.1}}}, {"quantity": "the energy of the change from the bare film, against free NH3 and H2O at 0 K, in eV for each (O replaced by NH)", "methods_and_checks": ["Single points, in VASP unless another code is named, on r²SCAN+rVV10 structures that the learned potential PET-MAD searched, at 0 K with static nuclei. One-shot HSE06 is HSE06's energy and levels on r²SCAN+rVV10's orbitals, without self-consistency. It hasn't been checked against measurements. A search with twice the effort, from another seed, found a lower form, by over 0.02 J/m², in 3 of 34 films with an ending or moved ions that keep their phase. The largest gain was 0.09 J/m², or 8% of their mean surface energy. The records give the forms so found, but a film with no such start may have missed as much."], "members": [{"member": "n = 2", "note": "Its faces have over 11 μC/cm² of uncancelled charge.", "r²SCAN+rVV10": 0.964, "r²SCAN": 0.997, "PBEsol": 0.878, "LDA": 0.887, "one-shot HSE06": 0.911}, {"member": "n = 4", "note": "Its faces have over 11 μC/cm² of uncancelled charge.", "r²SCAN+rVV10": 1.069, "r²SCAN": 1.104, "PBEsol": 0.966, "LDA": 0.964, "one-shot HSE06": 1.016}], "agreement": {"margin": 0.03, "all methods": {"on_each_member's_sign": {"agree": 2, "disagree": 0}, "on_each_pair's_order": {"agree": 1, "disagree": 0}}, "r²SCAN against r²SCAN+rVV10": {"on_each_member's_sign": {"agree": 2, "disagree": 0}, "on_each_pair's_order": {"agree": 1, "disagree": 0}, "mean_difference": 0.034, "mean_absolute_difference_as_percent_of_the_mean_size": 3.3, "mean_absolute_difference_in_changes_between_members_as_percent_of_their_mean_size": 1.9}, "PBEsol against r²SCAN+rVV10": {"on_each_member's_sign": {"agree": 2, "disagree": 0}, "on_each_pair's_order": {"agree": 1, "disagree": 0}, "mean_difference": -0.0945, "mean_absolute_difference_as_percent_of_the_mean_size": 9.3, "mean_absolute_difference_in_changes_between_members_as_percent_of_their_mean_size": 16.2}, "LDA against r²SCAN+rVV10": {"on_each_member's_sign": {"agree": 2, "disagree": 0}, "on_each_pair's_order": {"agree": 1, "disagree": 0}, "mean_difference": -0.091, "mean_absolute_difference_as_percent_of_the_mean_size": 9.0, "mean_absolute_difference_in_changes_between_members_as_percent_of_their_mean_size": 26.7}, "one-shot HSE06 against r²SCAN+rVV10": {"on_each_member's_sign": {"agree": 2, "disagree": 0}, "on_each_pair's_order": {"agree": 1, "disagree": 0}, "mean_difference": -0.053, "mean_absolute_difference_as_percent_of_the_mean_size": 5.2, "mean_absolute_difference_in_changes_between_members_as_percent_of_their_mean_size": 0.0}}}, {"quantity": "the vacuum's level beside the polarisation's negative face, over that beside its positive one, in eV", "methods_and_checks": ["Single points, in VASP unless another code is named, on r²SCAN+rVV10 structures that the learned potential PET-MAD searched, at 0 K with static nuclei. One-shot HSE06 is HSE06's energy and levels on r²SCAN+rVV10's orbitals, without self-consistency. It hasn't been checked against measurements. A search with twice the effort, from another seed, found a lower form, by over 0.02 J/m², in 3 of 34 films with an ending or moved ions that keep their phase. The largest gain was 0.09 J/m², or 8% of their mean surface energy. The records give the forms so found, but a film with no such start may have missed as much. With hydrogen on the faces, the levels depend on which of several nearly tied arrangements is lowest. In 33 of our first 94 watered films with several forms, those within 0.1 eV of each other differed by over 0.5 eV in the vacuum's step, and by up to 1.9 eV, or 30% of an ionisation energy."], "members": [{"member": "n = 2", "note": "Its faces have over 11 μC/cm² of uncancelled charge.", "r²SCAN+rVV10": 1.32, "r²SCAN": 1.32, "PBEsol": 1.22, "LDA": 1.24}, {"member": "n = 4", "note": "Its faces have over 11 μC/cm² of uncancelled charge.", "r²SCAN+rVV10": 1.32, "r²SCAN": 1.32, "PBEsol": 1.21, "LDA": 1.24}], "agreement": {"margin": 0.05, "all methods": {"on_each_member's_sign": {"agree": 2, "disagree": 0}, "on_each_pair's_order": {"agree": 0, "disagree": 0, "too_close_to_tell": 1}}, "r²SCAN against r²SCAN+rVV10": {"on_each_member's_sign": {"agree": 2, "disagree": 0}, "on_each_pair's_order": {"agree": 0, "disagree": 0, "too_close_to_tell": 1}, "mean_difference": 0.0, "mean_absolute_difference_as_percent_of_the_mean_size": 0.0, "mean_absolute_difference_in_changes_between_members_as_percent_of_their_mean_size": null}, "PBEsol against r²SCAN+rVV10": {"on_each_member's_sign": {"agree": 2, "disagree": 0}, "on_each_pair's_order": {"agree": 0, "disagree": 0, "too_close_to_tell": 1}, "mean_difference": -0.105, "mean_absolute_difference_as_percent_of_the_mean_size": 8.0, "mean_absolute_difference_in_changes_between_members_as_percent_of_their_mean_size": null}, "LDA against r²SCAN+rVV10": {"on_each_member's_sign": {"agree": 2, "disagree": 0}, "on_each_pair's_order": {"agree": 0, "disagree": 0, "too_close_to_tell": 1}, "mean_difference": -0.08, "mean_absolute_difference_as_percent_of_the_mean_size": 6.1, "mean_absolute_difference_in_changes_between_members_as_percent_of_their_mean_size": null}}}, {"quantity": "the polar shift in the film's middle, as a percentage of the crystal's", "methods_and_checks": ["Single points, in VASP unless another code is named, on r²SCAN+rVV10 structures that the learned potential PET-MAD searched, at 0 K with static nuclei. One-shot HSE06 is HSE06's energy and levels on r²SCAN+rVV10's orbitals, without self-consistency. It hasn't been checked against measurements. A search with twice the effort, from another seed, found a lower form, by over 0.02 J/m², in 3 of 34 films with an ending or moved ions that keep their phase. The largest gain was 0.09 J/m², or 8% of their mean surface energy. The records give the forms so found, but a film with no such start may have missed as much. With hydrogen on the faces, the levels depend on which of several nearly tied arrangements is lowest. In 33 of our first 94 watered films with several forms, those within 0.1 eV of each other differed by over 0.5 eV in the vacuum's step, and by up to 1.9 eV, or 30% of an ionisation energy."], "members": [{"member": "n = 2", "note": "Its faces have over 11 μC/cm² of uncancelled charge.", "r²SCAN+rVV10": 79.0}, {"member": "n = 4", "note": "Its faces have over 11 μC/cm² of uncancelled charge.", "r²SCAN+rVV10": 76.0}]}]}